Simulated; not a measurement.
{"formula": "La2MgO4", "space_group": "I4/mmm", "property": "point defect", "of": {"defect": "La vacancy"}, "method": {"name": "r²SCAN supercell at one k-point, searched from several starting structures in PBEsol, corrected for its size, and set against HSE06's band edges", "program": "VASP 6.6.1, with our DFT code for the band edges and the permittivity, and pydefect 0.10.1 for the correction"}, "notes": ["Charges from +1 to −3 were calculated, in a supercell of 63 atoms whose images lie 10.4 Å apart. There, at one mean-value k-point, away from Γ, VASP relaxed 26 defect structures with PBEsol, and then, with r²SCAN, the best at each charge that the defect held. A relaxation stops, often at its first step in the second functional, once it is predicted to gain under 4 meV more in the first or 8 meV in the second, and that gain is counted. One that runs out of steps may have up to 50 meV left. The size correction (after Kumagai and Oba) uses a static permittivity of 33 to 52 by axis.", "Only the nearest neighbours are listed, so longer bonds may be left out.", "The remaining notes are on the crystal's structure and ground state.", "The gap in r²SCAN is typically 20 to 30% too narrow, by our tests."], "caution": "Some of these results are doubtful; see the notes after them.", "structure": {"cell": {"a": 3.892, "c": 12.539}, "sites": [["La", "4e", 0, 0, 0.363], ["Mg", "2a", 0, 0, 0], ["O", "4c", 0, 0.5, 0], ["O", "4e", 0, 0, 0.1773]], "relaxed_in": "r²SCAN", "starting_structure": "a calculated one from the Alexandria database"}, "values": {"stable_charges": null, "transition_levels": null, "formation_energy_with_fermi_level_at_valence_band_top_eV": null, "formation_energy_with_fermi_level_in_mid_gap_eV": null}, "ground_state": {"method": "r²SCAN", "program": "our DFT code", "energy_above_hull_meV_per_atom": 42, "magnetic_order": "none"}, "notes_on_the_results": {"notes": ["The band edges are HSE06's, by our DFT code, 3.8 eV apart. Aligned by the mean electrostatic potential, HSE06's valence-band top lies 0.73 eV below r²SCAN's, and its conduction-band bottom 0.21 eV above r²SCAN's, whose gap is 2.88 eV with the supercell's settings. Unless it is said below, a deep level stays put while those edges move, so its depth changes by that edge's shift.", "The defect's levels aren't settled, since the perfect crystal itself gains by the distortion that the defect sets off.", "What follows is what came out all the same, and none of it is settled. Started from the distortion around one of the defect's states, the perfect supercell falls by 0.16 eV in PBEsol, and each state's energy may hold a gain of that kind. As the Fermi level rises through the gap, the defect's charge goes from +1 to −1, then −3. (+1/−1) isn't settled: at a charge of 0, its hole might trap itself in so polar a crystal, and no distortion that would trap it was calculated. Whatever that state's energy, the charges +1 and −1 cross 0.37 eV above the valence-band top and 3.45 eV below the conduction-band bottom, so the acceptor level is at least that deep. The charge of +1 may not be stable at all, since the state at a charge of 0 may lie lower. (−1/−3) lies 1.19 eV above the valence-band top and 2.63 eV below the conduction-band bottom. It takes more than one electron at once, but there the charge −2 lies 0.00 eV higher with its hole self-trapped (and its self-interaction taken out), so near that a negative U isn't shown.", "At a charge of −3, its 9 nearest O (at first 2.33 to 2.80 Å away) move by 0.1 to 0.4 Å outwards. At a charge of −1, one O atom nearby moves 2.1 Å, and then has 1 O at 1.50 Å. At a charge of +1, one O atom nearby moves 2.1 Å, and then has 1 O at 1.50 Å, and 4 atoms have between them formed 2 O–O bonds of 1.50 to 1.53 Å.", "Formation energy, not settled: 1.50 eV with the Fermi level in mid-gap (4.10 eV at the valence-band top and −4.24 eV at the conduction-band bottom), under the conditions of growth that favour the defect most, with a chemical potential, counted from the element at 0 K, of −7.56 eV for La, in equilibrium with O₂ gas at 1000 K and 1 bar and solid La₂O₃ from the Materials Project. Under the conditions that favour it least, it costs 7.16 eV more. Where the energy is below zero, the defect would form until it had moved the Fermi level. These energies put the crystal 42 meV per atom above its competing phases of other formulas, so it is taken as level with them, which narrows the chemical potentials' range or fixes them.", "At a charge of −2 the defect can capture an electron from the conduction-band bottom, which frees 2.63 eV. Its luminescence isn't settled, since its levels aren't, so these numbers are only for information. The atoms then move, by 6.0 amu^½ Å in mass-weighted distance, and give 1.13 eV to phonons, so the emission peaks at 1.50 eV. Of that relaxation, 0.29 eV is the correction for the cell's size, mostly for the ions' polarisation beyond it. The motion and its forces are only those within the cell. By the forces that set off that motion, the phonons' mean energy is 40 meV, and so the Huang–Rhys factor is 28. That makes the band 0.50 eV wide at half its height in the cold, and 0.62 eV at 300 K. The two states' parabolas cross 0.50 eV up, which is the classical barrier to capture without light. Any error in HSE06's gap passes into these energies. This capture is at the level (−2/−3), 1.19 eV above the valence-band top and 2.63 eV below the conduction-band bottom. That isn't among the levels above, since the state at a charge of −2 misses being stable by 0.00 eV where it comes nearest. In that state the hole traps itself. 75% of its orbital is on one O, with 12% on another O nearby. The first O's bond to Mg, of 2.08 Å, lengthens by 0.16 Å, and its 4 bonds to La, of 2.60 to 2.75 Å, change by between −0.08 and +0.41 Å. The O moves 0.32 Å relative to those neighbours.", "At a charge of −1 at least one starting structure didn't settle, or rearranged the whole cell, and is left out. At a charge of −1 or above, the vacancy's holes can bond the anions around it in many ways. So further starting structures brought those anions together, or moved one towards the empty site. The most promising new structures, if any, were also relaxed in r²SCAN, and count where it finds them clearly lower. A still lower one isn't ruled out. Much of the conduction-band bottom lies on La, whose 4f levels r²SCAN misplaces, so the defect's levels are less sure than usual.", "These further numbers aren't settled. With a calculated band mass of 2 free-electron masses, a hydrogen-like model would bind the hole at a charge of 0 by roughly 0.013 eV.", "The remaining notes are on the crystal's structure and ground state.", "Another structure of this formula, one from the Materials Project in space group Cmce, lies 7 meV per atom below the crystal."], "on_the_method": {"known_error": "This sort of defect wasn't checked systematically, but donors' levels deeper than 0.1 eV were 0.4 eV from measured ones on average, and anion vacancies' 0.6 eV; formation energies were 0.5 eV off for Schottky and Frenkel pairs, nearly all in halides, and a like calculation of neutral oxygen vacancies was 0.8 eV off."}}, "run_times": {"this_property": ["Our DFT code, r²SCAN single point (7 atoms, 100 k-points): 4 s on 4 vCPUs (AMD EPYC).", "Our DFT code, HSE06 single point with band energies (7 atoms, 147 k-points, bands at 3 k-points): 16 min on 16 vCPUs (AMD EPYC).", "Our DFT code, r²SCAN single point with band energies (7 atoms, 243 k-points, bands at 4 k-points): 8 s on 4 vCPUs (AMD EPYC).", "Our DFT code, r²SCAN DFPT Γ-point phonons, permittivity and Born charges with their ground state (7 atoms, 147 k-points, further k-points of its own for the field's response): 31 s on 4 vCPUs (AMD EPYC).", "pydefect, finite-size charge corrections, 37 runs: 2 to 4 s each on 4 vCPUs, summing to 96 s.", "Its runs, timed or not, include those on the perfect crystal, and any on an element, but not those behind its hull of competing phases."]}}